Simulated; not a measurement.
{"formula": "BaZrO3", "space_group": "Imma", "property": "dielectric response", "method": {"name": "r²SCAN perturbation theory, at 0 K", "program": "dft", "known_error": "In our tests against measurements, in r²SCAN, electronic permittivities under 5, in transition metals' compounds, were typically 10% off (4 crystals), and static ones over 40 were from 6 to 130% too high, the largest worst (8, mostly measured at room temperature)."}, "notes": ["The indices and the reflectance, at normal incidence, hold well below the gap and above the vibrations, and the polarisability is by Clausius and Mossotti's relation. A single permittivity is a mean over directions, and the single index and the reflectance follow from the mean electronic permittivity. The principal indices are listed lowest first, and the birefringence is their spread.", "Tensors have x along a and y in the plane of a and b, and a Born tensor is that of the atom at its site's listed position, with a row for each direction of the field. An element's sites are numbered in the structure's order.", "The listed frequencies are harmonic, at Γ and transverse, with each degenerate set given once. Stability away from Γ wasn't calculated.", "The remaining notes are on the crystal's structure and ground state.", "The gap in r²SCAN is typically 20 to 30% too narrow, by our tests."], "caution": "Some of these results are doubtful; see the notes after them.", "values": {"static_permittivity": 53.3, "electronic_permittivity": 4.48, "ionic_permittivity": 48.8, "refractive_index": 2.12, "principal_refractive_indices": [2.117, 2.117, 2.118], "birefringence": 0.001, "reflectance_below_the_gap": 0.129, "electronic_polarisability_Å3_per_formula_unit": 9.54, "static_permittivity_tensor": [[53.7, 0, 0], [0, 53.4, 0], [0, 0, 52.8]], "electronic_permittivity_tensor": [[4.48, 0, 0], [0, 4.48, 0], [0, 0, 4.49]], "born_charges_e": [{"site": "Ba", "mean": 2.71}, {"site": "Zr", "mean": 6.01, "tensor": [[6.01, 0, 0], [0, 6.01, 0.03], [0, -0.03, 6.02]]}, {"site": "O1", "mean": -2.91, "tensor": [[-1.99, 0, 0], [0, -4.73, 0], [0, 0, -2.0]]}, {"site": "O2", "mean": -2.91, "tensor": [[-3.36, 0, -1.37], [0, -2.0, 0], [-1.37, 0, -3.36]]}], "infrared_active_frequencies_cm-1": [105, 105, 106, 198, 198, 198, 200, 202, 303, 303, 494, 494, 495], "permittivity_that_each_adds": [9.3, 9.19, 8.95, 6.37, 6.44, 6.44, 0.07, 0.04, 0.01, 0.01, 0.66, 0.66, 0.66], "other_optical_frequencies_cm-1": [5, 6, 32, 101, 101, 101, 200, 303, 367, 367, 368, 532, 532, 799], "highest_polar_longitudinal_frequency_cm-1": 691}, "measured": ["The measured highest infrared-active phonon that isn't an LO mode is 516 cm⁻¹, at room temperature, by infrared reflectivity, on a single crystal, for the crystal whose published structure has space group Pm-3m (Gim et al., arXiv:2206.14042, 2022).", "The measured static permittivity is 36, by dielectric measurements, on a polycrystal, for the crystal whose published structure has space group Pm-3m (Levin et al., Journal of Solid State Chemistry, 2003).", "A measured frequency includes anharmonicity, which a harmonic one leaves out, and a mode that the measurement doesn't see can lie higher.", "A static permittivity can change greatly with temperature where a phonon is soft.", "Measured on BaZrO3 (Pm-3m): electronic permittivity 4.", "Measured on BaZrO3 (cubic perovskite, Pm-3m): highest zone-centre phonon 516 cm⁻¹ (single crystal, infrared reflectivity with Kramers-Kronig analysis).", "Measured on BaZrO3 (cubic perovskite, Pm-3m): highest zone-centre phonon 520 cm⁻¹ (ceramic, IR spectroscopy).", "Measured on BaZrO3 (Pm-3m): static permittivity 40 (ceramic, at 7 GHz).", "Measured on BaZrO3 (Pm-3m): static permittivity 43 (ceramic, at 1 MHz).", "Measured on BaZrO3 (cubic perovskite, Pm-3m): static permittivity 43."], "structure": {"cell": {"a": 5.946, "b": 8.408, "c": 5.947}, "sites": [["Ba", "4e", 0, 0.25, 0.5], ["Zr", "4a", 0, 0, 0], ["O", "4e", 0, 0.25, 0.0098], ["O", "8g", 0.25, 0.5049, 0.25]], "relaxed_in": "r²SCAN", "starting_structure": "a calculated one from the Open Quantum Materials Database"}, "ground_state": {"method": "r²SCAN", "program": "dft", "energy_above_hull_meV_per_atom": 0, "magnetic_order": "none"}, "notes_on_the_results": {"notes": ["Of the 48.8 that the ions add to the mean permittivity, 9.30 comes from the vibration at 105 cm⁻¹ (kinetic energy 45% Ba, 43% O and 12% Zr), 9.19 from that at 105 cm⁻¹ (45% Ba, 43% O and 12% Zr) and 8.95 from that at 106 cm⁻¹ (45% Ba, 42% O and 13% Zr). The polar vibrations' mean frequency, weighted by what each adds and taken over inverse squares, is 128 cm⁻¹.", "The lowest optical vibration's kinetic energy is 100% O, and the highest one's 100% O.", "The lowest frequency is too near zero to tell whether the crystal would distort, since for such a vibration a real one under 20 cm⁻¹ can't be told from an imaginary one.", "The structure's symmetry forbids piezoelectricity.", "The remaining notes are on the crystal's structure and ground state.", "The crystal's relaxation began in space group Pnma with 20 atoms in the primitive cell, and ended within 0.03 Å of the higher symmetry of space group Imma."]}, "run_times": {"this_property": ["r²SCAN DFPT Γ-point phonons, permittivity and Born charges with their ground state (10 atoms, 4×4×4 k-mesh, further k-points of its own for the field's response): 16 s on 16 vCPUs (AMD EPYC)."]}}